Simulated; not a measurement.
{"formula": "BaFe4O7", "space_group": "P6_3/m", "property": "lattice thermal conductivity", "of": {"temperature_K": 300}, "method": {"name": "the phonons' Boltzmann equation with three-phonon, four-phonon and isotope scattering but none by spins, and wave-like tunnelling between branches, on forces from r²SCAN+U", "program": "The DFT code, phono3py 4.13 and FourPhonon 1.3, with our own scripts for the force constants", "known_error": "In our test of r²SCAN near 300 K on 44 crystals that are bonded in three dimensions, it lay typically 13% above single crystals' measured values and 50% above polycrystals', and one in ten was off by a factor of 2. None of those was a metal or a magnet, or held hydrogen."}, "notes": ["The conductivity is a mean over directions, for the perfect lattice as it is at 0 K, whether or not that survives to this temperature.", "The force constants were fitted to the forces in 58 randomly displaced supercells, with Born charges found by perturbation theory with PBEsol+U, on the crystal as relaxed in that, with a U of 3.5 eV on Fe.", "The forces are those of the antiferromagnetic state that was calculated, at 0 K. Heat that the spins carry is left out, and so is their scattering of phonons. That scattering would lower the lattice's part, above all where the spins are disordered. In our test at 300 K, MnF₂, MnO and MnTe, and NiO and Fe₂O₃ with a U, came out at 0.7 to 1.4 times their measured conductivities, but Cr₂O₃ at 3.4 times.", "The strongest bonds set the cubic forces' share, which says little of a loosely held atom.", "The carriers' medians are weighted by the heat that each mode carries, and that of the free path needn't be the product of the other two. These medians follow whichever modes still carry the heat, so more scattering can raise them.", "Branches are counted from the lowest at each wavevector.", "The phonons' mesh has 243 wavevectors, and a listed mode's share of the heat is that of all its equivalent wavevectors together. The modes nearest Γ also stand for the longer waves that the mesh misses, so their shares, and those of the lowest frequencies, depend on the mesh.", "Tunnelling between branches is in the conductivity, and is left out of the shares of the heat and of the medians.", "The grains' walls are taken to scatter every phonon. The values by axis within one grain have the bulk crystal's tunnelling.", "An element's sites are numbered in the order in which the structure lists them.", "The heat capacity and the diffusivity too are the vibrations' alone.", "Wavevectors q are in the reciprocal axes of the conventional cell.", "The remaining notes are on the crystal's structure and ground state.", "In our tests on oxides, the gap in r²SCAN with a U missed measured ones by 0.5 eV on average, and was about as often too wide as too narrow.", "r²SCAN+U can choose the wrong magnetic order, or give one to a crystal that really has none."], "structure": {"cell": {"a": 5.163, "c": 13.835}, "sites": [["Ba", "2c", "1/3", "2/3", 0.25], ["Fe", "4e", 0, 0, 0.1156], ["Fe", "4f", "1/3", "2/3", 0.5083], ["O", "2a", 0, 0, 0.25], ["O", "12i", 0.0093, 0.3556, 0.0818]], "relaxed_in": "r²SCAN+U (U = 2.5 eV on Fe)", "starting_structure": "a measured one from the Crystallography Open Database"}, "values": {"conductivity_W_per_m_K": 4.1, "conductivity_by_axis_W_per_m_K": {"a": 4.4, "b": 4.4, "c": 3.7}, "isotopically_pure_conductivity_W_per_m_K": 4.2, "conductivity_in_100_nm_grains_W_per_m_K": 2.8, "conductivity_by_axis_within_one_100_nm_grain_W_per_m_K": {"a": 3.1, "b": 3.1, "c": 2.3}, "frequency_below_which_heat_is_carried_in_100_nm_grains_cm-1": {"50%": 73, "90%": 266}, "percent_of_heat_by_the_lowest_three_branches_in_100_nm_grains": 42, "lattice_thermal_diffusivity_mm2_per_s": 1.7, "isochoric_heat_capacity_MJ_per_m3_K": 2.44, "heat_carriers": {"median_free_path_nm": 37, "median_speed_km_per_s": 3.0, "median_lifetime_ps": 13, "percent_of_heat_capacity_that_carries_half_the_heat": 0.48}, "frequency_below_which_heat_is_carried_cm-1": {"50%": 52, "90%": 226}, "percent_of_heat_by_frequency_cm-1": {"0 to 50": 43, "50 to 100": 27, "100 to 150": 13, "150 to 200": 5, "200 to 250": 5, "250 to 300": 2, "300 to 350": 2, "over 350": 4}, "percent_of_heat_by_branch": {"1": 24, "2": 25, "3": 9, "4": 2, "5": 7, "6": 1, "7 to 72": 32}, "modes_that_carry_the_most_heat": [{"branch": 2, "at": "q = (1/9, 0, 0)", "equivalent_wavevectors": 6, "frequency_cm-1": 27, "speed_km_per_s": 3.2, "lifetime_ps": 58, "percent_of_heat": 9.0}, {"branch": 1, "at": "q = (1/9, 0, 0)", "equivalent_wavevectors": 6, "frequency_cm-1": 26, "speed_km_per_s": 3.1, "lifetime_ps": 60, "percent_of_heat": 8.6}, {"branch": 1, "at": "q = (1/9, 0, 1/3)", "equivalent_wavevectors": 12, "frequency_cm-1": 37, "speed_km_per_s": 3.0, "lifetime_ps": 26, "percent_of_heat": 6.5}, {"branch": 2, "at": "q = (1/9, 0, 1/3)", "equivalent_wavevectors": 12, "frequency_cm-1": 40, "speed_km_per_s": 3.2, "lifetime_ps": 21, "percent_of_heat": 5.8}, {"branch": 3, "at": "q = (1/9, 0, 0)", "equivalent_wavevectors": 6, "frequency_cm-1": 51, "speed_km_per_s": 5.2, "lifetime_ps": 14, "percent_of_heat": 5.5}, {"branch": 5, "at": "q = (0, 0, 1/3)", "equivalent_wavevectors": 2, "frequency_cm-1": 52, "speed_km_per_s": 6.2, "lifetime_ps": 16, "percent_of_heat": 3.6}, {"branch": 5, "at": "q = (1/9, 0, 1/3)", "equivalent_wavevectors": 12, "frequency_cm-1": 68, "speed_km_per_s": 4.3, "lifetime_ps": 6.9, "percent_of_heat": 3.5}, {"branch": 2, "at": "q = (0, 0, 1/3)", "equivalent_wavevectors": 2, "frequency_cm-1": 26, "speed_km_per_s": 3.1, "lifetime_ps": 60, "percent_of_heat": 3.4}], "heat_capacity_weighted_anharmonic_linewidth_percent_of_frequency": 2.5, "cubic_forces_at_classical_thermal_displacements_percent_of_harmonic": 18, "four_phonon_percent_of_heat_carrying_phonons_scattering": 8, "tunnelling_percent_of_conductivity": 10}, "ground_state": {"method": "r²SCAN+U", "program": "dft", "energy_above_hull_meV_per_atom": 0, "magnetic_order": "antiferromagnetic"}, "notes_on_the_results": {"notes": ["The conductivity would be 9% higher without four-phonon scattering, and unchanged in the relaxation-time approximation.", "Our own correction for the longest sound waves, which phono3py's mesh samples poorly, gives 18% of the conductivity.", "Tunnelling isn't calculated again for the mean values without four-phonon scattering, with one isotope of each element and in grains, but is held at 0.41 W/(m K).", "By the fitted force constants, the lowest optical mode at Γ is 67 cm⁻¹, moving the atoms mostly perpendicular to c, with 69% of its kinetic energy on Fe (41% on Fe2 and 28% on Fe1) and 31% on O (31% on O2); and the lowest mode of the waves that double the cell, at A, is 38 cm⁻¹, moving the atoms mostly perpendicular to c, with 46% of its kinetic energy on Fe (24% on Fe2 and 22% on Fe1), 32% on Ba and 22% on O (20% on O2). Under 40 cm⁻¹ the fit can be off by tens of cm⁻¹, and can hide a weak instability.", "A separate calculation of its harmonic spectrum, by frozen waves, found no imaginary mode at its own wavevectors."]}, "run_times": {"this_property": ["Drawing of randomly displaced supercells: 3 s on 4 vCPUs (AMD EPYC).", "r²SCAN+U single point, 62 runs (spin-polarised): from 14 s (72 atoms, 3 k-points) to 96 s (120 atoms, 2×2×2 k-mesh) on 16 vCPUs (AMD EPYC), summing to 33 min.", "PBEsol+U single point (24 atoms, 50 k-points, spin-polarised): 16 s on 4 vCPUs (AMD EPYC).", "PBEsol+U single point (24 atoms, 147 k-points, spin-polarised): 16 s on 16 vCPUs (AMD EPYC).", "PBEsol+U relaxation (24 atoms, 50 k-points, spin-polarised, 5 steps): 10 s on 16 vCPUs (AMD EPYC).", "PBEsol+U single point with band energies, 3 runs (24 atoms, 147 k-points, spin-polarised): from 21 s (bands at 52 k-points) to 24 s (bands at 53 k-points) on 16 vCPUs (AMD EPYC), summing to 66 s.", "PBEsol+U DFPT permittivity and Born charges with their ground state (24 atoms, 54 k-points, 80-point k-mesh for the field's response in a reduced basis, spin-polarised): 5.6 min on 16 vCPUs (AMD EPYC).", "phono3py and FourPhonon, phonon Boltzmann transport with three-phonon scattering and randomly sampled four-phonon processes, after a fit of force constants to given forces (24 atoms, 243 three-phonon q-points): 4.1 min on 16 vCPUs (AMD EPYC).", "Together these used 12 vCPU-hours."]}}